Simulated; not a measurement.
{"formula": "C12H10Cl3N2Sb", "space_group": "P-1", "property": "Bader charges", "method": {"name": "r²SCAN+rVV10, with Bader's analysis of the density", "program": "our DFT code", "known_error": "In our tests on over 100 crystals, our DFT code's and VASP's mean charges of an element differed by 0.01 e in the median, and by about 0.3 e at most, in perchlorates, where our DFT code's match a calculation with all the electrons."}, "notes": ["Sites are numbered by element in the order of the structure's list, and are given only where an element's atoms differ by 0.05 e or more.", "A Bader charge is not an oxidation state: in a salt it's usually smaller, and in an alloy it also counts how the atoms share the space.", "Our own script averages the atoms' charges, and gives any maximum of the density on a bond between two like atoms of a non-metal or metalloid to those atoms.", "The values leave out spin–orbit coupling.", "The remaining notes are on the crystal's structure and ground state.", "The gap in r²SCAN+rVV10 is typically 20 to 30% too narrow, by our tests."], "structure": {"cell": {"a": 8.879, "b": 8.995, "c": 9.318, "alpha": 79.52, "beta": 68.19, "gamma": 75.48}, "sites": [["N", "2i", 0.0794, 0.1264, 0.2121], ["N", "2i", 0.2666, 0.2389, 0.7236], ["H", "2i", 0.0843, 0.6936, 0.8553], ["H", "2i", 0.074, 0.506, 0.1293], ["H", "2i", 0.1635, 0.4065, 0.5852], ["H", "2i", 0.2548, 0.9595, 0.2775], ["H", "2i", 0.3139, 0.6025, 0.5921], ["H", "2i", 0.3081, 0.5733, 0.1482], ["H", "2i", 0.3802, 0.085, 0.864], ["H", "2i", 0.4248, 0.1412, 0.2705], ["H", "2i", 0.455, 0.737, 0.1216], ["H", "2i", 0.4922, 0.6796, 0.685], ["C", "2i", 0.0294, 0.2763, 0.1711], ["C", "2i", 0.1178, 0.3857, 0.1628], ["C", "2i", 0.2202, 0.0814, 0.2444], ["C", "2i", 0.249, 0.3803, 0.6487], ["C", "2i", 0.2625, 0.3418, 0.201], ["C", "2i", 0.3138, 0.1843, 0.2408], ["C", "2i", 0.3335, 0.4884, 0.6528], ["C", "2i", 0.3495, 0.4591, 0.1993], ["C", "2i", 0.3719, 0.2004, 0.8034], ["C", "2i", 0.4434, 0.4504, 0.7358], ["C", "2i", 0.4627, 0.3007, 0.8114], ["C", "2i", 0.47, 0.434, 0.2608], ["Sb", "2i", 0.0799, 0.0542, 0.7772], ["Cl", "2i", 0.0406, 0.773, 0.4033], ["Cl", "2i", 0.2371, 0.8237, 0.9796], ["Cl", "2i", 0.3023, 0.9173, 0.5708]], "relaxed_in": "r²SCAN+rVV10", "starting_structure": "a measured one from the Crystallography Open Database"}, "values": {"mean_charges_e": {"N": -1.36, "H": 0.1, "C": 0.16, "Sb": 1.72, "Cl": -0.64}, "charges_of_unlike_sites_e": {"C1": 0.5, "C2": -0.02, "C3": 0.52, "C4": 0.52, "C5": 0.01, "C6": 0.0, "C7": -0.03, "C8": -0.03, "C9": 0.5, "C10": 0.0, "C11": -0.02, "C12": -0.02, "Cl1": -0.6, "Cl2": -0.71, "Cl3": -0.6}, "mean_basin_volumes_Å3": {"N": 14.0, "H": 6.0, "C": 10.7, "Sb": 19.4, "Cl": 32.1}}, "ground_state": {"method": "r²SCAN+rVV10", "program": "our DFT code", "energy_above_hull_meV_per_atom": 225, "magnetic_order": "none"}, "run_times": {"this_property": ["Our DFT code, r²SCAN+rVV10 single point with Bader charges (56 atoms, 80 k-points): 34 s on 16 vCPUs (AMD EPYC)."]}}